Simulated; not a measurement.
{"formula": "Y3AlC3", "space_group": "Pmma", "property": "Bader charges", "method": {"name": "r²SCAN+rVV10, with Bader's analysis of the density", "program": "our DFT code", "known_error": "In our tests on over 100 crystals, our DFT code's and VASP's mean charges of an element differed by 0.01 e in the median, and by about 0.3 e at most, in perchlorates, where our DFT code's match a calculation with all the electrons."}, "notes": ["Sites are numbered by element in the order of the structure's list, and are given only where an element's atoms differ by 0.05 e or more.", "A Bader charge is not an oxidation state: in a salt it's usually smaller, and in an alloy it also counts how the atoms share the space.", "Our own script averages the atoms' charges, and gives any maximum of the density on a bond between two like atoms of a non-metal or metalloid to those atoms.", "Electrons between the atoms, as in an electride, count as an atom's unless the density has a maximum there."], "values": {"mean_charges_e": {"Y": 1.72, "Al": -0.34, "C": -1.61}, "charges_of_unlike_sites_e": {"Y1": 1.85, "Y2": 1.66, "C1": -2.48, "C2": -1.17}, "mean_basin_volumes_Å3": {"Y": 16.0, "Al": 26.4, "C": 16.8}}, "structure": {"cell": {"a": 7.03, "b": 3.566, "c": 9.96}, "sites": [["Y", "2e", 0.25, 0, 0.0425], ["Y", "4j", 0.009, 0.5, 0.3013], ["Al", "2e", 0.25, 0, 0.4935], ["C", "2e", 0.25, 0, 0.2915], ["C", "4j", 0.0087, 0.5, 0.9343]], "relaxed_in": "r²SCAN+rVV10", "starting_structure": "a calculated one from the Materials Project"}, "ground_state": {"method": "r²SCAN+rVV10", "program": "our DFT code", "energy_above_hull_meV_per_atom": 0, "magnetic_order": "none"}, "run_times": {"this_property": ["Our DFT code, r²SCAN+rVV10 single point with Bader charges (14 atoms, 352 k-points): 7 s on 16 vCPUs (AMD EPYC)."]}}